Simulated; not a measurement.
{"formula": "UO2(H2PO2)2·H2O", "space_group": "P2_1/c", "property": "spin–orbit splittings at the band edges", "method": {"name": "r²SCAN with spin–orbit coupling", "program": "dft", "known_error": "In our tests on 11 semiconductors with no atom heavier than tellurium, r²SCAN's split-off energies were typically 5% under the measured ones (in Carrier and Wei, arXiv:cond-mat/0403409), while its gaps are usually too narrow, and its spin splittings have had only one test against measurement (Sakano et al., arXiv:1205.3005)."}, "notes": ["The bands, and so the gap, were made self-consistent with spin–orbit coupling, with no atom moved.", "The crystal has an inversion, which with time reversal keeps every level twofold, so no band's spins are split.", "Coordinates of k are in the reciprocal axes of the conventional cell.", "The remaining notes are on the crystal's structure and ground state.", "Where empty 5f levels set the gap, that in r²SCAN+rVV10 can be far narrower than a hybrid functional's, and we haven't tested it against measurement.", "With spin–orbit coupling a gap in r²SCAN+rVV10 is usually too narrow, so it needn't be nearer the real one than the gap without."], "caution": "The crystal's structure or ground state is in some doubt; see the notes after the results.", "structure": {"cell": {"a": 7.597, "b": 9.193, "c": 12.92, "beta": 123.81}, "sites": [["U", "4e", 0.2234, 0.2269, 0.4344], ["H", "4e", 0.1368, -0.0053, 0.2344], ["H", "4e", 0.1966, 0.7341, 0.909], ["H", "4e", 0.1753, 0.1438, 0.1881], ["H", "4e", 0.2675, 0.6431, 0.0881], ["H", "4e", 0.2942, 0.5885, 0.31], ["H", "4e", 0.4826, 0.01, 0.7419], ["P", "4e", 0.1091, 0.6507, 0.96], ["P", "4e", 0.4626, 0.0072, 0.8436], ["O", "4e", 0.0195, 0.6869, 0.6842], ["O", "4e", 0.0587, 0.0015, 0.4044], ["O", "4e", 0.0826, 0.2321, 0.5603], ["O", "4e", 0.2042, 0.0899, 0.2615], ["O", "4e", 0.3345, 0.0539, 0.0436], ["O", "4e", 0.4076, 0.1596, 0.8613], ["O", "4e", 0.4631, 0.1446, 0.5554]], "relaxed_in": "r²SCAN+rVV10", "starting_structure": "a calculated one from the Materials Project"}, "values": {"r²SCAN_gap_without_the_coupling_eV": 2.85, "r²SCAN_gap_with_the_coupling_eV": 2.56, "valence_top_at": "near k = (0, 0.17, 0)", "conduction_bottom_at": "Γ", "valence_spin_splitting_meV": 0, "valence_spin_splitting_coefficient_α_eV_Å": 0, "conduction_spin_splitting_meV": 0, "conduction_spin_splitting_coefficient_α_eV_Å": 0}, "ground_state": {"method": "r²SCAN+rVV10", "program": "dft", "energy_above_hull_meV_per_atom": 123, "magnetic_order": "none"}, "notes_on_the_results": {"notes": ["Without the coupling, neither edge is a threefold level that lies clear of the other bands, so no split-off energy is given.", "The remaining notes are on the crystal's structure and ground state.", "The ground state's band edges weren't searched for again with spin–orbit coupling, so its gap with that may be too wide."]}, "run_times": {"this_property": ["r²SCAN single point, 2 runs (64 atoms): 9 s (12 k-points) and 35 s (48 k-points) on 16 vCPUs.", "r²SCAN single point with band energies, 2 runs (64 atoms, 12 k-points): 18 s (bands at 20 k-points) and 39 s (bands at 60 k-points) on 16 vCPUs (AMD EPYC).", "r²SCAN+SOC single point with band energies (64 atoms, 12 k-points, with a search for the band edges over many further k-points): 48 s on 16 vCPUs (AMD EPYC).", "Together these used 40 vCPU-minutes."]}}